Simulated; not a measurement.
{"formula": "IrZn4Ga", "space_group": "C2/c", "property": "orbital make-up of the electronic states", "method": {"name": "r²SCAN, with Löwdin's projections of the states", "program": "our DFT code", "known_error": "In our tests on 61 crystals, our DFT code and VASP agreed within 0.05 eV on a centre and 1 point on a share nine times in ten, but another choice of orbitals often changes a share by 10 to 60% of itself, and typically moves a centre by 0.1 eV, or by 0.3 for an early metal's d and 0.7 for a metal's p."}, "notes": ["Our DFT code projects the states on free atoms' orbitals, made orthogonal by Löwdin's method, and our own script averages over energy, so counts and shares are approximate.", "A shell's centre is the mean energy of the middle 80% of its filled states, over all its element's atoms, and its marks are the means around their 10% and 90% points. Its count includes its share of the bonds, so a formally empty shell has one too.", "In our tests against measurement (in arXiv:1505.05245 and arXiv:2007.11150), r²SCAN put the d states of Zn and Cd 1.6 to 3.2 eV too high.", "Energies are from the Fermi level, and states are counted down to −12 eV, or −17 for Zn 3d, Ga 4s and Ga 4p. A shell may have gaps between its marks, so its centre is a mean and needn't be a level. Weight in a distant band can pull a mark far out, and the centre too.", "Densities of states are of both spins, and are converged to about 5%, except beside narrow peaks and in dips. Those at the Fermi level are averaged over about 0.1 eV, so beside a steep edge they take in its tail.", "These states are calculated without spin–orbit coupling, which would split Ir 5d."], "caution": "Some of these results are doubtful; see the notes after them.", "values": {"filled_shells": {"Ir 5d": {"electrons_per_atom": 8.5, "centre_eV": -3.0, "lower_mark_eV": -5.7, "upper_mark_eV": -1.4}, "Zn 3d": {"electrons_per_atom": 10.0, "centre_eV": -7.84, "lower_mark_eV": -8.5, "upper_mark_eV": -7.2}, "Ga 4s": {"electrons_per_atom": 1.5, "centre_eV": -7.43, "lower_mark_eV": -10.4, "upper_mark_eV": -2.1}, "Ga 4p": {"electrons_per_atom": 3.1, "centre_eV": -4.49, "lower_mark_eV": -8.5, "upper_mark_eV": -1.1}}, "states_at_the_fermi_level_per_eV_per_atom": 0.15, "mean_states_per_eV_per_atom_in_ranges_from_the_fermi_level": {"−1.5 to 0 eV": 0.33, "−0.3 to 0 eV": 0.12, "0 to 0.3 eV": 0.18, "0 to 1.5 eV": 0.23}, "shares_at_the_fermi_level_percent": {"Ir 5d": 25, "Ga 4p": 22, "Ga 4s": 2, "Zn 3d": 2, "the rest": 50}, "states_at_the_fermi_level_per_eV_per_atom_of_its_element": {"Ir 5d": 0.23, "Zn 3d": 0.004, "Ga 4s": 0.019, "Ga 4p": 0.2}}, "structure": {"cell": {"a": 5.001, "b": 14.301, "c": 4.859, "beta": 92.99}, "sites": [["Ir", "4e", 0, 0.1396, 0.25], ["Zn", "8f", 0.2371, 0.0253, 0.6146], ["Zn", "8f", 0.2473, 0.198, 0.7588], ["Ga", "4e", 0, 0.6314, 0.25]], "relaxed_in": "r²SCAN", "starting_structure": "a calculated one from the Alexandria database"}, "ground_state": {"method": "r²SCAN", "program": "our DFT code", "energy_above_hull_meV_per_atom": 100, "magnetic_order": "none"}, "notes_on_the_results": {"notes": ["Within 1.5 eV of the Fermi level the density of states, per eV and atom and averaged over about 0.1 eV, is highest (0.59) at −1.35 eV. Within 1.5 eV of the Fermi level it is lowest (0.11) at −0.25 eV.", "The rest of the states lies in shells that aren't named, such as most elements' outer s, or in no orbital, as between the atoms. At the Fermi level it is so large that the named shells are a poor description. Most metals' empty p shells aren't projected on, so their neighbours' counts and shares take in part of that weight."]}, "run_times": {"this_property": ["Our DFT code, r²SCAN single point with density of states (12 atoms, 8×8×8 k-mesh, 14×14×14 k-mesh for the density of states): 95 s on 16 vCPUs (Intel Xeon)."]}}